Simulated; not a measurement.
{"formula": "CsNi(CO3)2", "space_group": "C2/c", "property": "band gap", "method": {"name": "HSE06, without phonons or spin–orbit coupling", "program": "dft", "known_error": "In our tests HSE06 and r²SCAN disagreed on which magnets are half-metals, as on Co₂MnSi and Co₂FeSi, and we have no test of one spin's gap against measurement."}, "notes": ["HSE06 exaggerates a metal's splitting of the spins, and can make a half-metal of one that really has no such gap, or no moments.", "The calculation keeps the crystal's symmetry, so it could miss a gap that needs orbitals or charges to order, or atoms to pair.", "The remaining notes are on the crystal's structure and ground state.", "r²SCAN+U can choose the wrong magnetic order, or give one to a crystal that really has none."], "caution": "The crystal's structure or ground state is in some doubt; see the notes after the results.", "structure": {"cell": {"a": 8.674, "b": 9.254, "c": 7.507, "beta": 115.62}, "sites": [["Cs", "4e", 0, 0.1084, 0.25], ["Ni", "4e", 0, 0.6445, 0.25], ["C", "8f", 0.1964, 0.389, 0.1924], ["O", "8f", 0.0653, 0.3521, 0.0375], ["O", "8f", 0.1624, 0.1796, 0.7449], ["O", "8f", 0.1885, 0.4951, 0.2987]], "relaxed_in": "r²SCAN+U (U = 2.4 eV on Ni)", "starting_structure": "a calculated one from the Alexandria database"}, "values": {"band_gap_eV": 0.0, "gap_of_one_spin_eV": 5.24, "sizes_of_the_largest_moments_within_atomic_spheres_μB": {"Ni": 1.66}}, "ground_state": {"method": "r²SCAN+U", "program": "dft", "energy_above_hull_meV_per_atom": 105, "band_gap_eV": 0.0, "magnetic_order": "ferromagnetic", "kind_of_order_is_decided_in_this_method": false}, "notes_on_the_results": {"notes": ["It is a half-metal in HSE06: the minority spin has a gap of 5.24 eV, with the Fermi level about 1.1 eV above the gap's lower edge.", "In r²SCAN+U it is a half-metal too.", "The remaining notes are on the crystal's structure and ground state.", "The magnetic order is undecided, since the lowest states are too close to rank with confidence.", "The crystal comes out as a metal with its U, which suits insulators: a U favours moments, and an order of charges or orbitals that would open a gap can be missed."]}, "run_times": {"this_property": ["HSE06 single point with band energies, 2 runs (20 atoms, 60 k-points, bands at 9 k-points, spin-polarised): 51 to 56 s each on 16 vCPUs (AMD EPYC).", "PBEsol+U single point, 2 runs (20 atoms, 12 k-points, spin-polarised): 10 to 11 s each on 4 vCPUs.", "PBEsol+U search for the lowest filling of the orbitals (20 atoms, 12 k-points, spin-polarised, light settings): 56 s on 4 vCPUs (Intel Xeon).", "Together these used 34 vCPU-minutes."]}}